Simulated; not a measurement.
{"formula": "CsCuHgS2", "space_group": "P2/c", "property": "orbital make-up of the electronic states", "method": {"name": "r²SCAN+rVV10, with Löwdin's projections of the states", "program": "our DFT code", "known_error": "In our tests on 61 crystals, our DFT code and VASP agreed within 0.05 eV on a centre and 1 point on a share nine times in ten, but another choice of orbitals often changes a share by 10 to 60% of itself, and typically moves a centre by 0.1 eV, or by 0.3 for an early metal's d and 0.7 for a metal's p."}, "notes": ["Our DFT code projects the states on free atoms' orbitals, made orthogonal by Löwdin's method, and our own script averages over energy, so counts and shares are approximate.", "A shell's centre is the mean energy of the middle 80% of its filled states, over all its element's atoms, and its marks are the means around their 10% and 90% points. Its count includes its share of the bonds, so a formally empty shell has one too.", "Energies are from the valence-band top, and states are counted down to −12 eV, or −17 for Cs 5p, Hg 5d and S 3p. A shell may have gaps between its marks, so its centre is a mean and needn't be a level. Weight in a distant band can pull a mark far out, and the centre too.", "The shares of the highest filled and the lowest empty state are means over any states that are degenerate with them. Those within 0.3 eV can differ, since a flatter band nearby can outweigh that state.", "The empty d shell of Cs isn't projected on, so the other atoms' shares take in part of that weight.", "These states are calculated without spin–orbit coupling, which would split Cs 5p and Hg 5d.", "The remaining notes are on the crystal's structure and ground state.", "r²SCAN+rVV10 puts Cu's and Ag's filled d levels too high, so such a compound's gap is typically 0.6 to 1.1 eV too narrow, and can close."], "caution": "Some of these results are doubtful; see the notes after them.", "values": {"filled_shells": {"Cs 5p": {"electrons_per_atom": 6.0, "centre_eV": -8.47, "lower_mark_eV": -8.7, "upper_mark_eV": -8.0}, "Cu 3d": {"electrons_per_atom": 9.7, "centre_eV": -1.6, "lower_mark_eV": -3.1, "upper_mark_eV": -0.6}, "Hg 5d": {"electrons_per_atom": 10.0, "centre_eV": -6.72, "lower_mark_eV": -7.1, "upper_mark_eV": -5.4}, "S 3p": {"electrons_per_atom": 5.1, "centre_eV": -2.54, "lower_mark_eV": -5.5, "upper_mark_eV": -0.6}}, "shares_within_0.3_eV_of_the_valence_band_top_percent": {"S 3p": 54, "Cu 3d": 36, "Hg 5d": 4, "the rest": 6}, "shares_within_0.3_eV_of_the_conduction_band_bottom_percent": {"S 3p": 34, "Cu 3d": 2, "Hg 5d": 1, "the rest": 63}, "shares_of_the_highest_filled_state_percent": {"S 3p": 53, "Cu 3d": 38, "Hg 5d": 3, "the rest": 6}, "shares_of_the_lowest_empty_state_percent": {"S 3p": 30, "Cu 3d": 4, "Hg 5d": 1, "the rest": 65}}, "structure": {"cell": {"a": 7.815, "b": 5.762, "c": 6.54, "beta": 115.83}, "sites": [["Cs", "2e", 0, 0.2553, 0.25], ["Cu", "2b", 0.5, 0.5, 0], ["Hg", "2f", 0.5, 0.939, 0.25], ["S", "4g", 0.2868, 0.2367, 0.9133]], "relaxed_in": "r²SCAN+rVV10", "starting_structure": "a calculated one from the Alexandria database"}, "ground_state": {"method": "r²SCAN+rVV10", "program": "our DFT code", "energy_above_hull_meV_per_atom": 47, "magnetic_order": "none"}, "notes_on_the_results": {"notes": ["The highest energy at which Cs 5p holds most of the states is −8.12 eV, and the next band begins 0.80 eV above that.", "The rest of the states lies in shells that aren't named, such as most elements' outer s, or in no orbital, as between the atoms. At the conduction-band bottom it is so large that the named shells are a poor description. Most metals' empty p shells aren't projected on, so their neighbours' counts and shares take in part of that weight."]}, "run_times": {"this_property": ["Our DFT code, r²SCAN+rVV10 single point with density of states (10 atoms, 100 k-points, 800-point k-mesh for the density of states): 58 s on 16 vCPUs (Intel Xeon)."]}}